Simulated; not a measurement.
{"formula": "TiP2S6", "space_group": "R3", "property": "Bader charges", "method": {"name": "r²SCAN+rVV10, with Bader's analysis of the density", "program": "our DFT code", "known_error": "In our tests on over 100 crystals, our DFT code's and VASP's mean charges of an element differed by 0.01 e in the median, and by about 0.3 e at most, in perchlorates, where our DFT code's match a calculation with all the electrons."}, "notes": ["A Bader charge is not an oxidation state: in a salt it's usually smaller, and in an alloy it also counts how the atoms share the space.", "Our own script averages the atoms' charges, and gives any maximum of the density on a bond between two like atoms of a non-metal or metalloid to those atoms.", "The remaining notes are on the crystal's structure and ground state.", "The gap in r²SCAN+rVV10 is typically 20 to 30% too narrow, by our tests."], "values": {"mean_charges_e": {"Ti": 1.86, "P": 1.27, "S": -0.73}, "mean_basin_volumes_Å3": {"Ti": 9.3, "P": 11.0, "S": 27.9}}, "structure": {"cell": {"a": 6.004, "c": 19.084}, "sites": [["Ti", "3a", 0, 0, 0], ["P", "3a", 0, 0, 0.2764], ["P", "3a", 0, 0, 0.3897], ["S", "9b", 0.0105, 0.3701, 0.7501], ["S", "9b", 0.0117, 0.6396, 0.5829]], "relaxed_in": "r²SCAN+rVV10", "starting_structure": "a calculated one from the Alexandria database"}, "ground_state": {"method": "r²SCAN+rVV10", "program": "our DFT code", "energy_above_hull_meV_per_atom": 0, "magnetic_order": "none"}, "run_times": {"this_property": ["Our DFT code, r²SCAN+rVV10 single point with Bader charges (9 atoms, 200 k-points): 25 s on 4 vCPUs (AMD EPYC)."]}}